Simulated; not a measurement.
{"formula": "KEuFeO3", "space_group": "Cmcm", "property": "band gap", "method": {"name": "HSE06, without phonons or spin–orbit coupling", "program": "dft", "known_error": "In our tests HSE06 and r²SCAN disagreed on which magnets are half-metals, as on Co₂MnSi and Co₂FeSi, and we have no test of one spin's gap against measurement."}, "notes": ["HSE06 exaggerates a metal's splitting of the spins, and can make a half-metal of one that really has no such gap, or no moments.", "The calculation keeps the crystal's symmetry, so it could miss a gap that needs orbitals or charges to order, or atoms to pair.", "The remaining notes are on the crystal's structure and ground state.", "r²SCAN can make the volume of a compound of divalent Eu 5% too small.", "r²SCAN+U can choose the wrong magnetic order, or give one to a crystal that really has none."], "caution": "Some of these results are doubtful; see the notes after them.", "structure": {"cell": {"a": 3.527, "b": 12.077, "c": 10.042}, "sites": [["K", "4c", 0, 0.2497, 0.25], ["Eu", "4a", 0, 0, 0], ["Fe", "4c", 0, 0.5215, 0.25], ["O", "4c", 0, 0.9432, 0.25], ["O", "8f", 0, 0.393, 0.5949]], "relaxed_in": "r²SCAN+U (U = 2.5 eV on Fe)", "starting_structure": "a calculated one from the Open Quantum Materials Database"}, "values": {"band_gap_eV": 0.0, "gap_of_one_spin_eV": 4.16, "sizes_of_the_largest_moments_within_atomic_spheres_μB": {"Eu": 6.53, "Fe": 3.6, "O": 0.25}}, "ground_state": {"method": "r²SCAN+U", "program": "dft", "energy_above_hull_meV_per_atom": 153, "band_gap_eV": 0.0, "magnetic_order": "ferrimagnetic", "kind_of_order_is_decided_in_this_method": false}, "notes_on_the_results": {"notes": ["Those differ slightly, which adds to the error of any difference between the runs, and can by itself fail a check.", "It is a half-metal in HSE06: the minority spin has a gap of 4.16 eV, with the Fermi level about 2.9 eV above the gap's lower edge.", "In r²SCAN+U it is a half-metal too.", "The remaining notes are on the crystal's structure and ground state.", "Another structure of this formula, one built by analogy with a form of KBaFeO₃, in space group Cmce, lies 92 meV per atom below the crystal.", "The lowest calculated mixture of competing phases rests on the fitted energy of Fe, with which that metal's compounds are usually off by 0.1 eV for each of its atoms, and seldom by over 0.3. Alloys and other metal-rich compounds of Fe are left out in r²SCAN+U, and one of them might lower the mixture.", "The magnetic order is undecided, since the lowest states are too close to rank with confidence.", "r²SCAN puts europium's filled 4f states too high, which often closes a gap, and then makes its magnetic order unreliable. In that functional the crystal's electrons nearly fill whole bands, so the real one may well be a semiconductor."]}, "run_times": {"this_property": ["HSE06 single point with band energies, 2 runs (12 atoms, 96 k-points, bands at 2 k-points, spin-polarised): 18 to 36 min each on 16 vCPUs (Intel Xeon).", "PBEsol+U single point (12 atoms, 12 k-points, spin-polarised): 20 s on 4 vCPUs (Intel Xeon).", "PBEsol+U search for the lowest filling of the orbitals (12 atoms, 12 k-points, spin-polarised, light settings): 27 s on 4 vCPUs (Intel Xeon).", "PBEsol+U single point (12 atoms, 12 k-points, spin-polarised): 11 s on 4 vCPUs (Intel Xeon).", "Together these used 14 vCPU-hours."]}}